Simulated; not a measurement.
{"formula": "LiTaO3", "space_group": "R3c", "property": "a dopant's or impurity's charge states, levels and formation energy", "of": {"defect": "Ge on Li's site"}, "series": ["Guests on Li's site in LiTaO3 (R3c)", "Ge on Li's site in different crystals"], "results": {"r²SCAN": {"method": {"name": "r²SCAN supercell at one k-point, searched from several starting structures in PBEsol, corrected for its size, and set against HSE06's band edges, with the energies of the states that are stable or nearly so from a larger supercell of 190 atoms", "program": "VASP 6.6.1 for the supercells and the alignment of the band edges, and our DFT code for the host's permittivities, gap in HSE06 and competing phases, with our own scripts for the search, the relaxations and the size correction", "known_error": "As it's run here, against 16 measured levels of s and p elements on a site (12 in Si or Ge), this method was 0.09 eV off on average, or 7% of the gap (34% at worst), where guessing mid-gap is 31% off. That passed our mark. It gave no value for 2 more. The tests of the method as it's run here weren't blind: the calculation, and our rules for which values count, were refined after results on those cases had been seen, though nothing was fitted to them. Formation energies were checked only for 8 interstitial 3d metals in Si, and were 0.43 eV (16%) from measured ones on average, and mostly too low.", "formation_energies": "They are VASP's, all lowered by 0.07 eV, which is our DFT code's difference from it on single points at a charge of +3, each with its own elements. That is because VASP's PAW files here are lighter."}, "values": {"host_band_gap_in_HSE06_eV": 5.44, "stable_charges": [3, 1], "further_charges_may_be_stable": true, "transition_levels": [{"charges": "+3/+1", "above_valence_band_eV": 3.97, "below_conduction_band_eV": 1.47}], "formation_energy_with_fermi_level_at_valence_band_top_eV": {"+3": -9.61, "+2": -5.02, "+1": -1.67}, "formation_energy_with_fermi_level_in_mid_gap_eV": -1.45, "growth_for_these_energies": {"favours_the_defect": "most", "chemical_potentials_from_elements_at_0_K_eV": {"Ge": 0.0, "Li": -2.5}, "in_equilibrium_with": ["elemental Ge", "solid GeO₂ from the Materials Project", "solid LiTa₃O₈ from the Materials Project"]}}, "bader_charges": {"method": "Bader's partition of r²SCAN's density in our DFT code, on VASP's structures and spins, in units of e. They are usually much smaller than formal charges.", "by_the_cell's_charge": {"+3": {"guest": 2.53, "atom_that_it_replaces": 0.91, "nearest_neighbours": [{"element": "O", "count": 6, "mean_charge": -1.33, "in_the_perfect_crystal": -1.32}]}, "+1": {"guest": 1.4, "atom_that_it_replaces": 0.91, "nearest_neighbours": [{"element": "O", "count": 6, "mean_charge": -1.3, "in_the_perfect_crystal": -1.32}]}}}, "second_code": {"method": "Our DFT code repeated the stable states in r²SCAN as single points on VASP's structures and spins, with its own PAW files and its own energies of the elements. It then searched each for a lower electronic state, with the spin free and the atoms held. The structures, the band edges, any change in a larger supercell and any hydrogen-like estimate are taken from the first calculation, so those aren't checked.", "levels_above_valence_band": {"(+3/+1)": {"VASP_eV": 3.97, "dft_eV": 4.0, "difference_as_percent_of_the_gap": 0.6}}, "formation_energy_from_the_elements_in_mid_gap": {"VASP_eV": 1.11, "dft_eV": 1.05, "difference_as_percent": -5.9}, "search_by_charge": {"+3": "It found no state more than 0.05 eV lower.", "+1": "It found no state more than 0.05 eV lower."}}}, "HSE06": {"method": {"name": "HSE06 supercell at one k-point, with the atoms relaxed from where r²SCAN left them after a search in PBEsol, and corrected for its size, with r²SCAN's changes of energy in a larger supercell of 190 atoms", "program": "Our DFT code, after the semilocal runs in VASP 6.6.1, with our own scripts for the search, the relaxations and the size correction", "known_error": "As it's run here, against 18 measured levels of s and p elements on a site (13 in Si or Ge), this method was 0.08 eV off on average, or 9% of the gap (36% at worst), and mostly too high, where guessing mid-gap is 32% off. That passed our mark. The tests of the method as it's run here weren't blind: the calculation, and our rules for which values count, were refined after results on those cases had been seen, though nothing was fitted to them."}, "values": {"host_band_gap_eV": 5.43, "stable_charges": null, "transition_levels": [{"charges": "+3/+1", "above_valence_band_eV": 4.02, "below_conduction_band_eV": 1.41}, {"charges": "+1/0", "above_valence_band_eV": null, "below_conduction_band_eV": null}]}}, "DD-RSH-CAM": {"method": {"name": "DD-RSH-CAM supercell at one k-point, with the atoms relaxed from where r²SCAN left them after a search in PBEsol, and corrected for its size, with r²SCAN's changes of energy in a larger supercell of 190 atoms", "program": "Our DFT code, after the semilocal runs in VASP 6.6.1, with our own scripts for the search, the relaxations and the size correction", "known_error": "As it's run here, against 16 measured levels of s and p elements on a site (13 in Si or Ge), this method was 0.10 eV off on average, or 10% of the gap (42% at worst), and mostly too high, where guessing mid-gap is 31% off. That passed our mark. It gave no value for 2 more. The tests of the method as it's run here weren't blind: the calculation, and our rules for which values count, were refined after results on those cases had been seen, though nothing was fitted to them."}, "values": {"host_band_gap_eV": 6.54, "stable_charges": null, "transition_levels": [{"charges": "+3/+1", "above_valence_band_eV": 4.94, "below_conduction_band_eV": 1.6}, {"charges": "+1/0", "above_valence_band_eV": null, "below_conduction_band_eV": null}]}}}, "agreement": "This defect has no settled list of stable charges in HSE06 or DD-RSH-CAM, so the functionals aren't compared on those, or on whether it has donor or acceptor levels. The one level that can be compared is (+3/+1): r²SCAN, HSE06 and DD-RSH-CAM put it 73%, 74% and 76% of the way up their gaps, and differ by 3% of the gap. Levels that aren't settled in HSE06 and DD-RSH-CAM are left out of this comparison, and may differ more. These results aren't independent: the hybrids start from r²SCAN's structures and spins, or from each other's, and try no other charge, and r²SCAN takes HSE06's band edges.", "formation_energy_from_the_elements_in_mid_gap": {"about": "The guest comes from its element at 0 K, and any atom that it replaces returns to its own, so no compound limits their chemical potentials. The Fermi level is in the middle of HSE06's gap, and each method has its own lowest charge there. The elements have r²SCAN's structures and magnetic orders in each method, but for weak moments and moves worth under 0.05 eV, and any change that r²SCAN found in a larger supercell is added in each. Unless it's noted otherwise, the r²SCAN and rev-vdW-DF2 values are VASP's, shifted by our DFT code's difference from it on single points in r²SCAN. The HSE06 value comes from the same code and supercells as its levels, with no dispersion forces. The rev-vdW-DF2 value comes from single points in VASP on r²SCAN's structures and spins, at each charge within 0.5 eV of the lowest in r²SCAN. HSE06's and rev-vdW-DF2's formation energies haven't been checked against measurements.", "r²SCAN": {"program": "VASP, shifted towards our DFT code", "charge": 3, "energy_eV": 1.05}, "HSE06": {"program": "our DFT code", "charge": 3, "energy_eV": 0.85, "by_charge_with_fermi_level_at_valence_band_top_eV": {"+3": -7.29, "+1": 0.75}}, "rev-vdW-DF2": {"program": "VASP, shifted towards our DFT code", "charge": 3, "energy_eV": 1.24}, "agreement": {"on_the_sign": "they agree", "spread_eV": 0.39, "spread_as_percent_of_the_mean_size": 37}}, "explaining_quantities": {"about": "These are for the first supercell, and the charges that came out stable, except those whose energy is only an estimate. Each functional relaxes from the last one's structure, and stops once it's predicted to gain under 8 meV more (16 in r²SCAN, after its first step), so distances may be a few hundredths of an Å off its own minimum, or still the last one's. One k-point can split bonds that should be equal, by as much as 6% for a soft centre in a narrow gap, and so a splitting of that size doesn't show a real distortion. A guest's move off its site may be false too. Orbitals are Kohn–Sham ones at the supercell's one k-point, which misses the band edges, and count from that functional's own valence-band top with no correction for the cell's charge, so they aren't transition levels. The nearest atoms needn't all be bonded.", "host_band_edges_on_r²SCAN's_structure_with_the_mean_potentials_aligned": {"r²SCAN": {"valence_band_top_eV": 0.0, "conduction_band_bottom_eV": 4.33}, "HSE06": {"valence_band_top_eV": -0.72, "conduction_band_bottom_eV": 4.71}}, "host_static_permittivity_in_r²SCAN_principal_values": [34.2, 39.5, 39.5], "r²SCAN": {"moments_and_shares": "within VASP's atomic spheres", "nearest_atoms_of_the_replaced_atom_Å": {"O": [2.03, 2.03, 2.03, 2.27, 2.28, 2.28]}, "by_charge": {"+3": {"nearest_atoms_Å": {"O": [1.88, 1.88, 1.88, 1.97, 1.97, 1.98]}, "guest_off_its_site_Å": 0.2, "largest_move_of_a_host_atom_Å": 0.24, "the_cell's_moment_μB": 0, "highest_filled_orbital": {"eV": -0.06, "percent_on_the_guest": 0}, "lowest_empty_orbital": {"eV": 4.3, "percent_on_the_guest": 3}}, "+1": {"nearest_atoms_Å": {"O": [2.18, 2.19, 2.2, 2.29, 2.31, 2.31]}, "guest_off_its_site_Å": 0.13, "largest_move_of_a_host_atom_Å": 0.2, "the_cell's_moment_μB": 0, "highest_filled_orbital": {"eV": 1.91, "percent_on_the_guest": 34}, "lowest_empty_orbital": {"eV": 4.46, "percent_on_the_guest": 0}}}}, "HSE06": {"moments_and_shares": "Hirshfeld's and Voronoi's, in our DFT code", "nearest_atoms_of_the_replaced_atom_Å": {"O": [2.04, 2.04, 2.05, 2.28, 2.28, 2.29]}, "by_charge": {"+3": {"is_settled": false, "nearest_atoms_Å": {"O": [1.87, 1.87, 1.87, 1.97, 1.97, 1.97]}, "guest_off_its_site_Å": 0.21, "largest_move_of_a_host_atom_Å": 0.27, "the_cell's_moment_μB": 0, "highest_filled_orbital": {"eV": -0.08, "percent_on_the_guest": 0}, "lowest_empty_orbital": {"eV": 5.44, "percent_on_the_guest": 2}}, "+1": {"is_settled": false, "nearest_atoms_Å": {"O": [2.19, 2.21, 2.22, 2.28, 2.3, 2.3]}, "guest_off_its_site_Å": 0.11, "largest_move_of_a_host_atom_Å": 0.2, "the_cell's_moment_μB": 0, "highest_filled_orbital": {"eV": 2.15, "percent_on_the_guest": 32}, "lowest_empty_orbital": {"eV": 5.61, "percent_on_the_guest": 0}}}}, "DD-RSH-CAM": {"moments_and_shares": "Hirshfeld's and Voronoi's, in our DFT code", "nearest_atoms_of_the_replaced_atom_Å": {"O": [2.06, 2.06, 2.06, 2.28, 2.29, 2.3]}, "by_charge": {"+3": {"is_settled": false, "nearest_atoms_Å": {"O": [1.87, 1.87, 1.87, 1.96, 1.96, 1.96]}, "guest_off_its_site_Å": 0.23, "largest_move_of_a_host_atom_Å": 0.29, "the_cell's_moment_μB": 0, "highest_filled_orbital": {"eV": -0.06, "percent_on_the_guest": 0}, "lowest_empty_orbital": {"eV": 6.59, "percent_on_the_guest": 1}}, "+1": {"is_settled": false, "nearest_atoms_Å": {"O": [2.19, 2.22, 2.23, 2.26, 2.28, 2.29]}, "guest_off_its_site_Å": 0.08, "largest_move_of_a_host_atom_Å": 0.19, "the_cell's_moment_μB": 0, "highest_filled_orbital": {"eV": 2.53, "percent_on_the_guest": 36}, "lowest_empty_orbital": {"eV": 6.73, "percent_on_the_guest": 0}}}}}, "structure": {"host": {"relaxed_in": "r²SCAN", "relaxed_by": "our DFT code", "cell": {"a": 5.137, "c": 13.801}, "sites": [["Li", "6a", 0, 0, 0], ["Ta", "6a", 0, 0, 0.2171], ["O", "18b", 0.0471, 0.3436, 0.286]], "starting_structure": "a measured one from the Crystallography Open Database"}, "defect_in_r²SCAN": {"supercell_vectors_Å": [[5.137, -8.898, 0.0], [-5.137, -8.898, 0.0], [-5.137, -2.966, -9.201]], "the_16_nearest_atoms_from_the_guest_by_charge_Å": {"+3": [["O", 1.69, 0.0, -0.82], ["O", -0.84, 1.47, -0.82], ["O", -0.85, -1.47, -0.82], ["O", 0.87, 1.19, 1.31], ["O", 0.6, -1.34, 1.31], ["O", -1.46, 0.16, 1.32], ["Ta", 0.0, 0.0, 2.91], ["Ta", 2.68, 1.52, 0.47], ["Ta", -2.66, 1.56, 0.47], ["Ta", -0.02, -3.08, 0.47], ["O", -3.2, 0.09, -0.87], ["O", 1.53, -2.82, -0.86], ["O", 1.67, 2.74, -0.86], ["Ta", 0.06, 3.0, -1.85], ["Ta", -2.63, -1.45, -1.85], ["Ta", 2.57, -1.55, -1.85]], "+1": [["O", -1.02, -1.84, -0.54], ["O", 2.12, 0.07, -0.55], ["O", -1.11, 1.81, -0.55], ["O", 0.6, -1.42, 1.69], ["O", 0.94, 1.25, 1.7], ["O", -1.55, 0.2, 1.7], ["Ta", 0.0, 0.0, 3.13], ["Ta", -0.03, -3.06, 0.81], ["Ta", 2.66, 1.52, 0.81], ["Ta", -2.65, 1.56, 0.81], ["O", 1.0, -1.3, -2.77], ["O", 1.56, -2.78, -0.51], ["O", -1.64, -0.2, -2.78], ["O", -3.2, 0.05, -0.52], ["O", 0.64, 1.54, -2.78], ["O", 1.63, 2.76, -0.51]]}}}, "notes": {"on all the methods": ["Charges from +3 to +1 were calculated, in a supercell of 80 atoms whose images lie 10.3 Å apart. There, at one mean-value k-point, away from Γ, VASP relaxed 22 defect structures with PBEsol, and then, with r²SCAN, the best at each charge that the defect held. A relaxation stops, often at its first step in the second functional, once it is predicted to gain under 4 meV more in the first or 8 meV in the second (16 after its first step), and that gain is counted. One that runs out of steps may have up to 50 meV left. The size correction (after Kumagai and Oba) uses a static permittivity of 34 to 39 by axis. Of the structures in PBEsol, 8 began from random distortions, at charges of +3 and +1. Where PBEsol left other forms near the best there, the lowest few were relaxed in r²SCAN too. Last, one in PBEsol began from the best structure of a nearby charge. That stage found no clearly lower state that is counted.", "Only the nearest neighbours are listed, so longer bonds may be left out.", "Every value leaves out spin–orbit coupling, which in r²SCAN narrows the host's gap by 0.12 eV (3%).", "The host was relaxed with its symmetry kept. On a coarser k-mesh that both codes took, VASP's gap with the supercell's PAW files differs from our DFT code's in HSE06 by −0.098 eV (−1.8%), and in DD-RSH-CAM by −0.198 eV (−3.0%). The conduction-band bottom is set by our DFT code's gap, so depths below it from VASP's cells would change by as much against VASP's own.", "DD-RSH-CAM's share of exact exchange comes from the electronic permittivity in r²SCAN, and wasn't made self-consistent. Fitted to the screening in the random-phase approximation on r²SCAN's bands, its inverse range is 1.42 Å⁻¹.", "The search can still miss a lower structure. In 91 settled defects of a random sample, twelve further random starting structures at each charge that they held lowered the least energy at some Fermi level by over 0.1 eV in 11, in r²SCAN's first supercell. The median of those falls was 0.4 eV (17% of the gap), and the largest 1.9 eV. Counting unstable charges too, 27 of 424 states fell by over 0.1 eV. This record's values include no such further random structures.", "To scale any error here, 0.1 eV is 1.8% of this crystal's gap in HSE06. The tests and other runs of ours that the methods' notes cite mostly used earlier builds of the programs."], "on r²SCAN": ["Aligned by the mean electrostatic potential, HSE06's valence-band top lies 0.72 eV below r²SCAN's, and its conduction-band bottom 0.38 eV above r²SCAN's, whose gap is 4.33 eV with the supercell's settings. Unless it is said below, a deep level stays put while those edges move, so its depth changes by that edge's shift.", "With r²SCAN, VASP also relaxed the states that are stable or nearly so in a larger supercell, of 190 atoms whose images lie 13.7 Å apart, and corrected them likewise. That changed their energies by −0.02 eV at +3, +0.02 eV at +2 and +0.01 eV at +1. The results include those changes, while the structures are the first cell's. Any other charge takes the change of the nearest one that was repeated. Counting from the valence-band top, the first cell alone gave (+3/+1) at 3.96 eV; (+1/0) not settled.", "The level (+3/+1) takes more than one electron at once (negative U), and there the charge +2 lies 0.61 eV higher. It isn't known whether the defect can turn negative.", "At a charge of +3, it has 6 O at 1.88 to 1.98 Å, where Li had 6 O at 2.04 to 2.28 Å. At a charge of +1, it has 6 O at 2.18 to 2.31 Å, where Li had 6 O at 2.04 to 2.28 Å.", "These further numbers aren't settled. With a calculated band mass of 1.6 free-electron masses, a hydrogen-like model would bind the electron at a charge of 0 by roughly 0.016 eV.", "No charge more negative than +1 was calculated. The defect may rearrange again to take more carriers, so which of those are stable isn't known.", "These numbers aren't settled, and are only for information. With the Fermi level at the valence-band top, the formation energy came out at 3.75 eV or less at a charge of 0. A bound isn't a run's energy, but that of the next charge with a weakly bound carrier added.", "O₂ is taken as no richer than at 1000 K and 1 bar, and all else is at 0 K. With the Fermi level less than 3.20 eV above the valence-band top its energy is below zero, so it would form until it had pushed the Fermi level back.", "In such a compound of Ta, HSE06's gap may be too wide as well as too narrow, and the levels' depths err with it. The edges' error also passes into the formation energies of charged states, and of those with a shallow or localised carrier.", "The chemical potentials rest on energies at 0 K in r²SCAN, by our DFT code, of the elements, the host and any competing phases, each relaxed within its symmetry and searched for lower magnetic states in small cells. Those phases were picked from lists of known and predicted crystals by earlier calculations and learned potentials' estimates, so one may have been missed. Unmeasured cells that seem to be only the host with a little of the guest weren't counted."], "on HSE06": ["Our DFT code then relaxed the perfect cell and three of the defect's structures in HSE06, on the same lattice. The perfect cell's atoms moved by up to 0.02 Å, which gained 0.08 eV, and the defect's structures were given the same moves beforehand. The valence-band top and the gap of 5.43 eV are HSE06's by our DFT code for the crystal's own cell, whose atoms were relaxed likewise, but on a k-mesh and with its symmetry kept. That narrowed the gap by 0.01 eV.", "The study in r²SCAN has these doubts. No charge more negative than +1 was calculated. The defect may rearrange again to take more carriers, so which of those are stable isn't known. The hybrid started only from its structures, so a level beside a charge of 0 isn't settled here either.", "At each structure's end our DFT code searched for a lower electronic state, with the net spin free. The atoms were held in that search, so it can miss a state that is lower only once they have moved. For the states that count it found none more than 0.03 eV lower.", "With r²SCAN, VASP also relaxed the states that are stable or nearly so in a larger supercell, of 190 atoms whose images lie 13.7 Å apart, and corrected them likewise. That changed their energies by −0.02 eV at +3, +0.02 eV at +2 and +0.01 eV at +1. HSE06 wasn't run in that cell, and its energies at those charges are given the same changes. Any other charge takes the change of the nearest one that was repeated.", "As the Fermi level rises through the gap, the defect's charge seems to go from +3 to +1, then 0. (+3/+1) lies 4.02 eV above the valence-band top and 1.41 eV below the conduction-band bottom. It takes more than one electron at once (negative U), and there the charge +2 lies 0.72 eV higher. (+1/0) isn't settled: at a charge of 0, its electron might trap itself in so polar a crystal, and no distortion that would trap it was calculated. It isn't known whether the defect can turn negative.", "Counting from the valence-band top, the study from r²SCAN's energies, in HSE06's gap of 5.44 eV on r²SCAN's structure, has (+3/+1) at 3.97 eV; (+1/0) not settled. Not all of that study's levels are settled.", "At a charge of +3, it has 6 O at 1.87 to 1.97 Å, where Li had 6 O at 2.05 to 2.29 Å. At a charge of +1, it has 6 O at 2.19 to 2.30 Å, where Li had 6 O at 2.05 to 2.29 Å.", "The defect's own relaxation in HSE06 gained 0.03 eV at +3, 0.03 eV at +2 and 0.01 eV at +1.", "In such a compound of Ta, HSE06's gap may be too wide as well as too narrow, and the levels' depths err with it."], "on DD-RSH-CAM": ["Our DFT code then relaxed the perfect cell and three of the defect's structures in DD-RSH-CAM, on the same lattice. The perfect cell's atoms moved by up to 0.04 Å, which gained 0.30 eV, and the defect's structures were given the same moves beforehand. The valence-band top and the gap of 6.54 eV are DD-RSH-CAM's by our DFT code for the crystal's own cell, whose atoms were relaxed likewise, but on a k-mesh and with its symmetry kept. That narrowed the gap by 0.01 eV. DD-RSH-CAM's share of exact exchange falls from 100% at short range to 22% at long range, which is the inverse of the crystal's electronic permittivity, and is half way between at 0.3 Å. Where a band edge is made of d levels whose shell isn't full, DD-RSH-CAM's gap can be far too wide: by 1 to 3 eV in the monoxides from MnO to NiO (Liu et al., 2020, J. Phys.: Condens. Matter 32, 015502). In our tests it is 0.7 eV too wide in TiO₂, whose shell is empty, and in LiCoO₂, whose cobalt has no moment, it is 6.5 eV where HSE06 gives 4.2.", "The study in r²SCAN has these doubts. No charge more negative than +1 was calculated. The defect may rearrange again to take more carriers, so which of those are stable isn't known. The hybrid started only from its structures, so a level beside a charge of 0 isn't settled here either.", "At each structure's end our DFT code searched for a lower electronic state, with the net spin free. The atoms were held in that search, so it can miss a state that is lower only once they have moved. For the states that count it found none more than 0.03 eV lower.", "With r²SCAN, VASP also relaxed the states that are stable or nearly so in a larger supercell, of 190 atoms whose images lie 13.7 Å apart, and corrected them likewise. That changed their energies by −0.02 eV at +3, +0.02 eV at +2 and +0.01 eV at +1. DD-RSH-CAM wasn't run in that cell, and its energies at those charges are given the same changes. Any other charge takes the change of the nearest one that was repeated.", "As the Fermi level rises through the gap, the defect's charge seems to go from +3 to +1, then 0. (+3/+1) lies 4.94 eV above the valence-band top and 1.60 eV below the conduction-band bottom. It takes more than one electron at once (negative U), and there the charge +2 lies 0.79 eV higher. (+1/0) isn't settled: at a charge of 0, its electron might trap itself in so polar a crystal, and no distortion that would trap it was calculated. It isn't known whether the defect can turn negative.", "Counting from the valence-band top, the study from r²SCAN's energies, in HSE06's gap of 5.4 eV, has (+3/+1) at 3.97 eV; (+1/0) not settled. That puts (+3/+1) 1.47 eV below HSE06's conduction-band bottom. Not all of that study's levels are settled.", "At a charge of +3, it has 6 O at 1.87 to 1.96 Å, where Li had 6 O at 2.06 to 2.29 Å. At a charge of +1, it has 6 O at 2.19 to 2.29 Å, where Li had 6 O at 2.06 to 2.29 Å.", "The defect's own relaxation in DD-RSH-CAM gained 0.11 eV at +3, 0.07 eV at +2 and 0.03 eV at +1."]}, "run_times": ["HSE06 single point, with a search for lower states, in our DFT code (80 atoms): 482 s on 8 vCPUs (AMD EPYC).", "HSE06 relaxation, with a search for lower states, in our DFT code, 4 runs (80 atoms): 239 to 1,451 s each on 8 vCPUs (AMD EPYC, Intel Xeon).", "HSE06 band edges of the host in our DFT code (10 atoms): 16 s on 16 vCPUs (AMD EPYC).", "HSE06 relaxation of the host's own cell in our DFT code (10 atoms): 72 s on 8 vCPUs (Intel Xeon).", "HSE06 band edges of the host in our DFT code (10 atoms): 183 s on 8 vCPUs (Intel Xeon).", "DD-RSH-CAM single point, with a search for lower states, in our DFT code (80 atoms): 613 s on 8 vCPUs (AMD EPYC).", "DD-RSH-CAM relaxation, with a search for lower states, in our DFT code, 4 runs (80 atoms): 610 to 2,125 s each on 8 vCPUs (AMD EPYC, Intel Xeon).", "DD-RSH-CAM band edges of the host in our DFT code (10 atoms): 32 s on 16 vCPUs (AMD EPYC).", "DD-RSH-CAM relaxation of the host's own cell in our DFT code (10 atoms): 115 s on 8 vCPUs (AMD EPYC).", "DD-RSH-CAM band edges of the host in our DFT code (10 atoms): 120 s on 8 vCPUs (AMD EPYC).", "HSE06 single point of a reference in our DFT code, 2 runs (1 to 2 atoms): 10 to 20 s each on 8 vCPUs (AMD EPYC).", "r²SCAN single point, with a search for lower states, in our DFT code, 3 runs (80 atoms): 76 to 109 s each on 8 vCPUs (AMD EPYC, Intel Xeon).", "r²SCAN single point of a reference in our DFT code, 2 runs (1 to 2 atoms): 3 to 4 s each on 8 vCPUs (AMD EPYC)."]}